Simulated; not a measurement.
{"formula": "YScRh2", "space_group": "P4/mmm", "property": "plasma frequency and Fermi velocity", "method": {"name": "r²SCAN", "program": "The DFT code and BoltzTraP2 26.3.1", "known_error": "In our tests on 28 metals, its plasma frequencies missed the measured ones by 13% in the median and were mostly too high, most of all in the magnets Fe and FeSn, at 1.7 and 2.6 times the measured."}, "notes": ["BoltzTraP2 interpolated the bands from 4500 irreducible k-points. The sums over the Fermi surface are at 300 K, without spin–orbit coupling. The plasma frequency is Drude's, unscreened. All electrons are taken to have one mean free path λ, which isn't calculated. Correlations that make electrons heavier are left out."], "values": {"plasma_frequency_eV": 4.7, "rms_fermi_velocity_1e5_m_per_s": 6.66, "resistivity_times_mean_free_path_1e-16_ohm_m2": 15.4, "lowest_plasma_frequency_eV": 4.61, "highest_plasma_frequency_eV": 4.75, "resistivity_times_mean_free_path_along_best_axis_1e-16_ohm_m2": 15.4, "resistivity_times_mean_free_path_along_worst_axis_1e-16_ohm_m2": 15.6}, "structure": {"cell": {"a": 4.682, "c": 3.33}, "sites": [["Y", "1a", 0, 0, 0], ["Sc", "1c", 0.5, 0.5, 0], ["Rh", "2e", 0, 0.5, 0.5]], "relaxed_in": "r²SCAN", "starting_structure": "a calculated one from the Alexandria database"}, "ground_state": {"method": "r²SCAN", "program": "dft", "energy_above_hull_meV_per_atom": 45, "magnetic_order": "none"}, "notes_on_the_results": {"notes": ["The plasma frequency is 4.75 eV in the ab plane and 4.61 along c, with a root mean square of 4.70. On their own k-mesh, these sums have 0.35 states per eV and atom at the Fermi level.", "The resistivity times λ is 15.4 × 10⁻¹⁶ Ω m² in the ab plane and 15.6 along c, with a harmonic mean of 15.4."]}, "run_times": {"this_property": ["r²SCAN single point with band energies, 7 runs (4 atoms, 588 k-points): from 10 s (bands at 110 k-points) to 22 s (bands at 320 k-points) on 4 vCPUs (Intel Xeon), summing to 1.8 min.", "r²SCAN single point with band energies, 4 runs (4 atoms, 588 k-points): from 5 s to 20 s (both of those: bands at 1,500 k-points) on 16 vCPUs, summing to 43 s.", "BoltzTraP2, band interpolation and Boltzmann transport, 4 runs (4 atoms, 6 bands): from 10 s (270 irreducible k-points) to 23 s (1,680 irreducible k-points) on 4 vCPUs (Intel Xeon), summing to 59 s.", "BoltzTraP2, band interpolation and Boltzmann transport (4 atoms, 6 bands, 4,500 irreducible k-points): 2.5 min on 32 vCPUs (AMD EPYC).", "Together these used 1.7 vCPU-hours."]}}